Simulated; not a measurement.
{"formula": "Sr2YbPaO6", "space_group": "R-3m", "property": "electric field gradients and quadrupole couplings", "method": {"name": "r²SCAN", "program": "dft", "known_error": "In our tests on 74 crystals, none a known magnet or with a U, 83 quadrupole couplings lay typically 10% from the measured ones, but small ones can be far off, and in four salts with nearly degenerate d orbitals Fe's Mössbauer splittings were mostly 1.6 to 3 times too large."}, "notes": ["The gradients are for atoms at rest. Vzz is the tensor's principal value of largest size. A coupling is the size of eQVzz/h, for the isotope's tabulated quadrupole moment Q (Stone, IAEA, INDC(NDS)-0833, 2021).", "Spin–orbit coupling is left out, which can move the gradients at and beside Yb and Pa. In our tests it moved some heavy elements' by next to nothing, and Bi's in Bi₂Se₃ by over half.", "The gradients are those of the magnetic state, whose order, uneven filling of the orbitals or slight distortion can give a site a gradient or an asymmetry that the structure's symmetry forbids. Where it makes a site's atoms differ, the largest is given. An NQR line leaves out the hyperfine field of that order, which would split it.", "The remaining notes are on the crystal's structure and ground state.", "Few compounds of Pa have been made, so a missing competing phase is likelier than usual.", "r²SCAN binds trivalent Yb too weakly, by about 0.6 eV for each Yb atom beyond its usual error, and divalent YbCl₂ by 0.4, in our tests against measurement. It also puts Yb's filled 4f levels too high, which narrows the gap of a compound of divalent Yb or closes it.", "Beside the open 4f shell of trivalent Ce, Eu or Yb, the gap in r²SCAN usually opens at the 4f levels, and was 4 to 8 times too narrow in our tests on five oxides.", "With spin–orbit coupling a gap in r²SCAN is usually too narrow, so it needn't be nearer the real one than the gap without.", "r²SCAN can choose the wrong magnetic order, or give one to a crystal that really has none."], "caution": "The crystal's structure or ground state is in some doubt; see the notes after the results.", "values": {"sites": {"Sr": {"Vzz_1e21_V_per_m2": -0.43, "asymmetry": 0.0, "isotope": "87Sr", "quadrupole_coupling_size_MHz": 3.16, "highest_NQR_line_MHz": 0.526}, "Yb": {"Vzz_1e21_V_per_m2": null}, "Pa": {"Vzz_1e21_V_per_m2": null}, "O": {"Vzz_1e21_V_per_m2": -2.49, "asymmetry": 0.23, "Vzz_axis": "along its bonds to Pa and Yb", "isotope": "17O", "quadrupole_coupling_size_MHz": 1.54, "highest_NQR_line_MHz": 0.458}}}, "structure": {"cell": {"a": 6.082, "c": 15.252}, "sites": [["Sr", "6c", 0, 0, 0.2725], ["Yb", "3a", 0, 0, 0], ["Pa", "3b", 0, 0, 0.5], ["O", "18h", 0.1589, 0.8411, 0.5895]], "relaxed_in": "r²SCAN", "starting_structure": "a guess, made by putting other elements into a known structure and scaling its cell"}, "ground_state": {"method": "r²SCAN", "program": "dft", "energy_above_hull_meV_per_atom": 102, "magnetic_order": "ferromagnetic", "kind_of_order_is_decided_in_this_method": false}, "notes_on_the_results": {"notes": ["In 10²¹ V/m², Vzz comes out as +6.25 (asymmetry 0.00) at Yb and −53.9 (asymmetry 0.00) at Pa. That isn't given as a value, since the f shell may be partly filled, and this calculation can't be relied on for which of its orbitals are filled.", "By Löwdin's projections, O's p orbital along the axis of Vzz holds 1.63 electrons, and the two across it 1.63 each on average. These counts move charge from anions to cations, so they compare only between sites with like neighbours, and to about 0.03 electron. In our tests an imbalance of under 0.2 electron followed the gradient poorly.", "The remaining notes are on the crystal's structure and ground state.", "The crystal's relaxation began in space group Fm-3m with 10 atoms in the primitive cell, and didn't keep that symmetry.", "The magnetic order is undecided, since the lowest states are too close to rank with confidence.", "The gap depends on the order: in r²SCAN and on the same k-points, another state, with opposed spins and no net moment, has a gap that is 0.13 eV wider."]}, "run_times": {"this_property": ["r²SCAN single point with electric field gradients (10 atoms, 6×6×6 k-mesh, spin-polarised): 62 s on 4 vCPUs (Intel Xeon).", "r²SCAN single point (10 atoms, 6×6×6 k-mesh, spin-polarised): 63 s on 4 vCPUs (Intel Xeon).", "Together these used 8.3 vCPU-minutes."]}}